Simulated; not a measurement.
{"formula": "La4Y5", "space_group": "I4/mmm", "property": "orbital make-up of the electronic states", "method": {"name": "r²SCAN, with Löwdin's projections of the states", "program": "our DFT code", "known_error": "In our tests on 61 crystals, our DFT code and VASP agreed within 0.05 eV on a centre and 1 point on a share nine times in ten, but another choice of orbitals often changes a share by 10 to 60% of itself, and typically moves a centre by 0.1 eV, or by 0.3 for an early metal's d and 0.7 for a metal's p."}, "notes": ["Our DFT code projects the states on free atoms' orbitals, made orthogonal by Löwdin's method, and our own script averages over energy, so counts and shares are approximate.", "A shell's centre is the mean energy of the middle 80% of its filled states, over all its element's atoms, and its marks are the means around their 10% and 90% points. Its count includes its share of the bonds, so a formally empty shell has one too.", "Energies are from the Fermi level, and states are counted down to −12 eV, or −17 for La 5d and Y 4d. A shell may have gaps between its marks, so its centre is a mean and needn't be a level. Weight in a distant band can pull a mark far out, and the centre too.", "Densities of states are of both spins, and are converged to about 5%, except beside narrow peaks and in dips. Those at the Fermi level are averaged over about 0.1 eV, so beside a steep edge they take in its tail.", "The rest of the states lies in shells that aren't named, such as most elements' outer s, or in no orbital, as between the atoms. Most metals' empty p shells aren't projected on, so their neighbours' counts and shares take in part of that weight.", "The d shells of La and Y are wide enough to take in part of the neighbours' states, so their weight in the filled states and at the Fermi level can be too high.", "The f shell of La is empty in the free atom, so its count is mixed in from other states, and its weight in the filled states and at the Fermi level depends much on the projection.", "The remaining notes are on the crystal's structure and ground state.", "r²SCAN can give a metal moments that are too large, or that the real one lacks, and can choose the wrong order."], "structure": {"cell": {"a": 10.974, "c": 5.366}, "sites": [["La", "8h", 0.3355, 0.3355, 0], ["Y", "2a", 0, 0, 0], ["Y", "8i", 0.3383, 0, 0]], "relaxed_in": "r²SCAN", "starting_structure": "a calculated one from the Alexandria database"}, "values": {"filled_shells": {"La 5d": {"electrons_per_atom": 2.5, "centre_eV": -0.95, "lower_mark_eV": -2.0, "upper_mark_eV": -0.2}, "La 4f": {"electrons_per_atom": 0.1, "centre_eV": -0.57, "lower_mark_eV": -1.4, "upper_mark_eV": -0.1}, "Y 4d": {"electrons_per_atom": 1.9, "centre_eV": -0.86, "lower_mark_eV": -1.8, "upper_mark_eV": -0.2}}, "states_at_the_fermi_level_per_eV_per_atom": 0.91, "mean_states_per_eV_per_atom_in_ranges_from_the_fermi_level": {"−1.5 to 0 eV": 1.37, "−0.3 to 0 eV": 1.1, "0 to 0.3 eV": 1.04, "0 to 1.5 eV": 1.58}, "shares_at_the_fermi_level_percent": {"La 5d": 47, "Y 4d": 38, "La 4f": 5, "the rest": 10}, "states_at_the_fermi_level_per_eV_per_atom_of_its_element": {"La 5d": 0.97, "La 4f": 0.093, "Y 4d": 0.63}}, "ground_state": {"method": "r²SCAN", "program": "our DFT code", "energy_above_hull_meV_per_atom": 36, "magnetic_order": "ferrimagnetic"}, "notes_on_the_results": {"notes": ["Within 1.5 eV of the Fermi level the density of states, per eV and atom and averaged over about 0.1 eV, is highest (2.03) at +1.35 eV. Within 1.5 eV of the Fermi level it is lowest (0.84) at −1.35 eV."]}, "run_times": {"this_property": ["Our DFT code, r²SCAN single point with density of states (9 atoms, 8×8×8 k-mesh, 14×14×14 k-mesh for the density of states, spin-polarised): 2.4 min on 16 vCPUs (AMD EPYC)."]}}